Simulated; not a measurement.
{"formula": "BaAg2TeSe4", "space_group": "I222", "property": "phonon spectrum", "method": {"name": "harmonic phonons by finite displacements in r²SCAN+rVV10", "program": "Our DFT code for the forces and phonopy 4.13 for the interpolation, with our own scripts for the force constants and sums", "known_error": "In our tests of r²SCAN, 11 of 136 crystals with a measured structure had an imaginary mode, and in 7 crystals whose lowest mode was at 20i to 73i cm⁻¹, VASP's lay within 9 cm⁻¹ of it."}, "notes": ["The force constants are from frozen waves at 5 distinct wavevectors, on a superlattice that is at least 13 Å across.", "The electrons are smeared by 0.15 eV, which weakens any anomaly that comes from the Fermi surface.", "The zone's boundary is listed only where a wave doubles the cell.", "In a metal an imaginary mode can depend on the functional: in our test on a compound without moments, one of about 70i cm⁻¹ in r²SCAN was a real 75 in PBEsol.", "The k-points can move a metal's low modes far: in our tests a denser mesh raised one by half in one metal, and made a large imaginary one real in another.", "The dispersion's lines are in the reciprocal axes of the conventional cell, and run from Γ up to the wave that doubles the primitive cell. A point with * is interpolated, which is least sure for the lowest branches, and can make a real mode imaginary.", "A negative frequency is an imaginary one.", "Wavevectors q are in the reciprocal axes of the conventional cell.", "The values leave out spin–orbit coupling.", "The remaining notes are on the crystal's structure and ground state.", "r²SCAN+rVV10 puts Cu's and Ag's filled d levels too high, so such a compound's gap is typically 0.6 to 1.1 eV too narrow, and can close."], "caution": "Some of these results are doubtful; see the notes after them.", "values": {"has_imaginary_modes": true, "most_imaginary_frequency_cm-1": -63, "most_imaginary_at": "q = (0, 0, 1)", "highest_frequency_cm-1": 195, "optical_frequencies_at_gamma_cm-1": [26, 34, 40, 41, 49, 63, 63, 71, 72, 88, 100, 103, 113, 117, 132, 132, 138, 147, 158, 193, 194], "frequencies_at_zone_boundary_cm-1": {"q = (0, 0, 1)": [-63, -56, 8, 28, 36, 40, 49, 58, 61, 62, 64, 77, 90, 93, 96, 101, 111, 151, 154, 159, 168, 169, 194, 195], "q = (1/2, 1/2, 0)": [-55, 22, 30, 34, 34, 37, 41, 59, 61, 61, 63, 66, 88, 104, 105, 106, 117, 124, 149, 153, 163, 164, 191, 192], "q = (0, 1/2, 1/2)": [-47, -21, 28, 33, 39, 45, 50, 50, 55, 63, 63, 84, 86, 91, 95, 111, 125, 136, 141, 147, 162, 166, 194, 194], "q = (1/2, 0, 1/2)": [-46, 1, 34, 35, 40, 45, 46, 50, 51, 60, 62, 75, 91, 93, 94, 110, 125, 126, 147, 148, 164, 168, 190, 192]}, "dispersion_cm-1": {"(ζ, 0, 0)": {"ζ = 0": [0, 0, 0, 26, 34, 40, 41, 49, 63, 63, 71, 72, 88, 100, 103, 113, 117, 132, 132, 138, 147, 158, 193, 194], "ζ = 1/4*": [-13, 14, 16, 34, 37, 44, 45, 49, 58, 59, 63, 68, 87, 102, 102, 112, 117, 133, 138, 142, 150, 160, 192, 192], "ζ = 1/2*": [-32, -17, 29, 31, 42, 43, 48, 50, 55, 57, 60, 64, 86, 95, 104, 106, 122, 127, 151, 153, 159, 165, 190, 191], "ζ = 3/4*": [-53, -42, 17, 35, 35, 39, 48, 52, 59, 59, 65, 72, 86, 88, 101, 108, 108, 142, 160, 161, 164, 165, 191, 194], "ζ = 1": [-63, -56, 8, 28, 36, 40, 49, 58, 61, 62, 64, 77, 90, 93, 96, 101, 111, 151, 154, 159, 168, 169, 194, 195]}, "(0, ζ, 0)": {"ζ = 0": [0, 0, 0, 26, 34, 40, 41, 49, 63, 63, 71, 72, 88, 100, 103, 113, 117, 132, 132, 138, 147, 158, 193, 194], "ζ = 1/4*": [-17, 5, 27, 30, 31, 41, 43, 50, 61, 63, 64, 69, 87, 100, 102, 111, 121, 136, 140, 141, 146, 159, 193, 194], "ζ = 1/2*": [-35, -26, -10, 31, 41, 47, 48, 51, 55, 61, 65, 67, 85, 94, 105, 107, 128, 132, 147, 154, 155, 162, 194, 194], "ζ = 3/4*": [-55, -49, 8, 35, 36, 40, 46, 52, 59, 67, 69, 74, 86, 88, 101, 109, 112, 144, 152, 161, 164, 165, 194, 195], "ζ = 1": [-63, -56, 8, 28, 36, 40, 49, 58, 61, 62, 64, 77, 90, 93, 96, 101, 111, 151, 154, 159, 168, 169, 194, 195]}, "(0, 0, ζ)": {"ζ = 0": [0, 0, 0, 26, 34, 40, 41, 49, 63, 63, 71, 72, 88, 100, 103, 113, 117, 132, 132, 138, 147, 158, 193, 194], "ζ = 1/4*": [-22, -9, 16, 22, 35, 43, 43, 49, 59, 63, 68, 73, 87, 99, 102, 110, 115, 137, 139, 141, 148, 164, 193, 194], "ζ = 1/2*": [-45, -32, 21, 31, 38, 43, 49, 51, 54, 63, 68, 77, 79, 95, 99, 107, 112, 146, 149, 150, 150, 172, 193, 194], "ζ = 3/4*": [-58, -49, 24, 27, 36, 40, 50, 57, 59, 61, 64, 78, 88, 92, 94, 103, 111, 150, 152, 157, 160, 173, 194, 195], "ζ = 1": [-63, -56, 8, 28, 36, 40, 49, 58, 61, 62, 64, 77, 90, 93, 96, 101, 111, 151, 154, 159, 168, 169, 194, 195]}}, "density_of_states": {"bin_width_cm-1": 10, "percent_of_modes": [1, 1, 4, 7, 9, 8, 10, 3, 4, 6, 5, 4, 3, 3, 5, 5, 6, 0, 0, 8], "percent_imaginary": 6.8}, "mean_frequency_cm-1": null, "zero_point_energy_meV_per_atom": null, "vibrational_entropy_J_per_K_mol_atoms": null, "isochoric_heat_capacity_J_per_K_mol_atoms": null}, "structure": {"cell": {"a": 7.12, "b": 7.593, "c": 8.395}, "sites": [["Ag", "4i", 0, 0, 0.321], ["Ba", "2b", 0.5, 0, 0], ["Te", "2d", 0, 0.5, 0], ["Se", "8k", 0.2152, 0.293, 0.1879]], "relaxed_in": "r²SCAN+rVV10", "starting_structure": "a calculated one from the Alexandria database"}, "ground_state": {"method": "r²SCAN+rVV10", "program": "our DFT code", "energy_above_hull_meV_per_atom": 126, "magnetic_order": "none"}, "notes_on_the_results": {"notes": ["The imaginary modes weren't calculated again with more k-points, although too few can make one where the bands are steep.", "There are imaginary modes at 4 of the 5 wavevectors that were calculated. The lowest calculated mode is 63i cm⁻¹ at the zone-boundary point q = (0, 0, 1). It has 72% of its kinetic energy on Se, 15% on Te and 11% on Ag. Se moves furthest. So the crystal, as calculated, would distort at 0 K, unless zero-point motion prevents it. Heat can make such a structure stable, which harmonic phonons can't show.", "The sums over the modes don't count as values, since they need every mode to be real. With every imaginary mode, which is 6.8% of all, taken as a real one of the same size, the sums over the zone give a mean frequency of 92 cm⁻¹, a zero-point energy of 17.1 meV per atom, and at 298 K an entropy of 50.5 and a heat capacity of 24.4 J/(K·mol of atoms). The lowest gap in the spectrum runs from 173 to 190 cm⁻¹.", "It's calculated as a metal, without LO–TO splitting, so if the real crystal has a gap, the top of each band of modes may be too low."]}, "run_times": {"this_property": ["Our DFT code, r²SCAN+rVV10 single point, 58 runs: from 10 s (8 atoms, 8×8×8 k-mesh) to 2.0 min (16 atoms, 256 k-points) on 16 vCPUs, summing to 66 min.", "phonopy, phonon spectrum and thermal properties from given force constants (8 atoms): 1 s on 4 vCPUs (AMD EPYC).", "phonopy, phonon density of states from given force constants (8 atoms): 1 s on 4 vCPUs (AMD EPYC).", "phonopy, phonon dispersion from given force constants (8 atoms): 1 s on 4 vCPUs (AMD EPYC).", "Together these used 18 vCPU-hours."]}}